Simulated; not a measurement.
{"material": "Zr₃Au on 3C-SiC(110)", "family": "contacts to silicon carbide", "design": {"semiconductor": "3C-SiC", "face": "(110)", "contact": "Zr3Au"}, "name": "Zr₃Au on 3C-SiC(110)", "semiconductor": "3C-SiC", "semiconductor_face": "(110)", "contact": "Zr3Au", "contact_structure": "relaxed from COD 1510331", "contact_space_group": "Pm-3n", "spin": "none, so any magnetic order is left out", "terminating_element": null, "segregated_element": null, "method": "Periodic cells of alternating semiconductor and contact, each with two interfaces and its own orientation of the contact, which takes the strain. The learned potential PET-MAD chose each cell's endings and arrangement. Our DFT code then relaxed all but the semiconductor's middle in r²SCAN (PAW, 480 eV). A barrier joins r²SCAN's Fermi level to the bulk's HSE06 band edges through the electrostatic potential in that middle, with spin–orbit coupling in the valence edge. It and the interface energy are means of the cell's two interfaces. The interface energy is against the bulk semiconductor and the strained contact, whose strain energy is the learned potential's, at the chemical potentials given, which are in the middle of any range that is left free, and against the pure element for any added atoms. That with no reservoir has each cell at the potentials that favour it least, of those that the two crystals allow. A relaxation has settled once its forces are under 0.12 eV/Å and the next step promises under 0.03 eV, or once they are under 0.35 eV/Å and two steps have gained under 0.03 eV.", "check_against_measurements": {"summary": "This method failed its comparison with measurements on such contacts. Against 8 published barriers of cleanly laid or reacted contacts on bare 6H-SiC, it was 0.39 eV off (root mean square), and 0.18 eV too high on average. Seven more, on oxygen-covered 3C-SiC, were 0.71 eV too low. Over all 15, the difference between two contacts was 0.51 eV off, which is worse than the 0.41 eV of predicting none, and had the right sign in only 12 of 23 pairs that differ by 0.2 eV or more. Most compounds, and interface energies, are unchecked. The calculated gaps are 0.11 to 0.14 eV under the measured ones in Hara's thesis (Kyoto University). So these values are this method's, and aren't known to be a real contact's.", "properties": {}}, "notes": ["every interface is clean and at 0 K; the search lets the outer 3 to 4 Å of each crystal mix, which for a reactive metal can take up most or all of the contact, as that may be only 11 Å thick", "the search is short and can miss the lowest arrangement, and the barriers have no image lowering or band bending", "the k-mesh is shifted to leave out the zone's centre, so states at a band's very edge aren't sampled; a negative barrier means that the Fermi level lies in the band, and its size is rough", "VASP supplied the band edges' small steps from the k-mesh to the true extrema, and the spin–orbit shift"], "caution": "Some of these results are doubtful; see the notes after them.", "electron_barrier_eV": 0.3, "hole_barrier_eV": 1.92, "hse06_band_gap_eV": 2.22, "interface_energy_J_per_m2": 1.25, "interface_energy_with_no_reservoir_J_per_m2": 1.65, "values_are": "means over the cells", "cells_without_a_result": 0, "barrier_standard_error_eV": 0.27, "barrier_standard_error_is": "from the 0.27 eV by which such a contact's cells usually scatter", "chemical_potentials_against_the_elements_eV": {"Si": -0.36, "C": -0.36, "Zr": -0.26, "Au": -0.77}, "cells": [{"contact_face": "(110)", "contact_strains_percent": [-3.2, -3.2], "area_angstrom2": 40.2, "formula": "C43Au6Si45Zr23", "electron_barrier_eV": 0.3, "hole_barrier_eV": 1.92, "interface_energy_J_per_m2": 1.25, "k_mesh": [6, 4, 1], "largest_force_eV_per_angstrom": 0.085, "relaxation_settled": true, "thickest_mixed_layer_angstrom": 2.3, "contact_atoms": 29, "contact_atoms_over_3.6_angstrom_from_the_semiconductors": 15, "structure_from_the_learned_potential": {"lattice_angstrom": [[3.079, 4.354, 0.0], [-6.157, 4.354, 0.0], [0.869, 5.01, 37.963]], "species": ["Au", "Au", "Si", "Zr", "Zr", "Zr", "Zr", "Si", "Zr", "C", "Si", "C", "Si", "Si", "C", "C", "Si", "Si", "C", "C", "Si", "Si", "C", "C", "Si", "Si", "C", "Si", "C", "Si", "C", "Si", "C", "Si", "C", "Si", "C", "Si", "C", "Si", "C", "Si", "C", "Si", "C", "Si", "C", "Si", "C", "Si", "C", "Si", "C", "Si", "C", "Si", "C", "Si", "C", "Si", "C", "Si", "C", "Si", "C", "Si", "C", "Si", "C", "Si", "C", "Si", "C", "Si", "Si", "Si", "C", "C", "C", "Si", "C", "C", "C", "Si", "Si", "Si", "C", "Si", "Si", "C", "C", "Si", "C", "Si", "C", "Zr", "Zr", "Zr", "Zr", "Zr", "Zr", "Au", "Au", "Zr", "Zr", "Zr", "Zr", "Zr", "Zr", "Au", "Au", "Zr", "Zr", "Zr", "Zr", "Zr", "Zr"], "cartesian_positions_angstrom": [[0.349, 1.243, -14.951], [-1.033, 6.697, -13.959], [0.327, 2.96, -12.892], [1.331, 5.457, -13.072], [-1.962, 4.296, -12.542], [-4.914, 4.744, -12.256], [-3.383, 6.923, -11.367], [-0.584, 6.635, -11.476], [0.212, 4.234, -10.349], [-1.652, 5.565, -10.185], [-3.153, 4.384, -10.029], [-4.68, 5.535, -9.983], [-0.206, 0.377, -9.828], [-1.552, 6.532, -8.55], [-3.074, 3.241, -8.522], [-3.088, 7.634, -8.51], [-1.506, 2.115, -8.445], [1.52, 2.197, -8.424], [-0.027, 3.227, -8.378], [-1.545, 5.463, -6.984], [-3.063, 4.339, -6.942], [-0.029, 4.344, -6.918], [-4.61, 5.425, -6.927], [1.526, 5.41, -6.893], [0.0, -0.006, -6.916], [-1.535, 6.53, -5.403], [-3.059, 3.275, -5.388], [-4.619, 6.531, -5.387], [-3.069, 7.615, -5.389], [-1.531, 2.174, -5.371], [-0.006, 3.265, -5.381], [-3.079, 4.354, -3.848], [-1.539, 5.442, -3.848], [-6.157, 4.354, -3.848], [-4.618, 5.442, -3.848], [0.0, 4.354, -3.848], [-1.539, 1.088, -3.848], [-1.539, 6.531, -2.309], [-3.079, 3.265, -2.309], [-4.618, 6.531, -2.309], [-3.079, 7.619, -2.309], [-1.539, 2.177, -2.309], [0.0, 3.265, -2.309], [-3.079, 4.354, -0.77], [-1.539, 5.442, -0.77], [-6.157, 4.354, -0.77], [-4.618, 5.442, -0.77], [0.0, 4.354, -0.77], [-1.539, 1.088, -0.77], [-1.539, 6.531, 0.77], [-3.079, 3.265, 0.77], [-4.618, 6.531, 0.77], [-3.079, 7.619, 0.77], [-1.539, 2.177, 0.77], [0.0, 3.265, 0.77], [-3.079, 4.354, 2.309], [-1.539, 5.442, 2.309], [-6.157, 4.354, 2.309], [-4.618, 5.442, 2.309], [0.0, 4.354, 2.309], [-1.539, 1.088, 2.309], [-1.539, 6.531, 3.848], [-3.079, 3.265, 3.848], [-4.618, 6.531, 3.848], [-3.079, 7.619, 3.848], [-1.539, 2.177, 3.848], [0.0, 3.265, 3.848], [-3.085, 4.359, 5.384], [-1.541, 5.446, 5.388], [-6.152, 4.351, 5.378], [-4.622, 5.451, 5.392], [-0.009, 4.342, 5.39], [-1.545, 1.073, 5.379], [1.546, 2.18, 6.92], [-1.541, 6.517, 6.919], [-1.542, 2.162, 6.91], [-3.067, 7.613, 6.917], [-0.004, 3.252, 6.931], [-3.08, 3.256, 6.934], [-0.002, 0.029, 8.418], [-4.593, 5.438, 8.455], [1.515, 5.426, 8.447], [-1.533, 5.421, 8.459], [-3.076, 4.331, 8.482], [0.002, 4.309, 8.507], [-1.606, 6.569, 9.932], [-3.089, 7.68, 9.934], [-4.573, 6.535, 9.968], [-1.529, 2.146, 9.975], [0.003, 3.201, 9.981], [-3.053, 3.264, 10.074], [-0.005, -0.006, 11.535], [-4.515, 5.536, 11.594], [-2.788, 4.559, 11.603], [-1.42, 1.184, 11.616], [0.082, 2.842, 12.214], [-0.342, 6.193, 12.224], [-3.149, 6.697, 13.55], [-4.625, 4.484, 13.711], [1.567, 5.029, 14.063], [-1.629, 4.024, 14.288], [-0.761, 6.63, 15.397], [0.686, 2.393, 15.402], [-3.124, 5.079, 16.48], [-3.127, 8.32, 16.502], [0.002, 4.483, 17.37], [-1.566, 2.337, 17.329], [-4.653, 6.099, 18.589], [-1.442, 7.183, 18.413], [-2.359, 4.53, 19.351], [2.299, 4.525, 19.362], [-0.255, 2.954, 20.39], [0.062, 5.814, 20.529], [-2.951, 7.097, 21.267], [-2.69, 4.324, 22.267], [0.314, 3.703, 23.339], [3.858, 5.36, 22.441]]}, "structure_relaxed_in_r2scan": {"lattice_angstrom": [[3.079, 4.354, 0.0], [-6.157, 4.354, 0.0], [1.58, 4.43, 37.808]], "species": ["Au", "Au", "Si", "Zr", "Zr", "Zr", "Zr", "Si", "Zr", "C", "Si", "C", "Si", "Si", "C", "C", "Si", "Si", "C", "C", "Si", "Si", "C", "C", "Si", "Si", "C", "Si", "C", "Si", "C", "Si", "C", "Si", "C", "Si", "C", "Si", "C", "Si", "C", "Si", "C", "Si", "C", "Si", "C", "Si", "C", "Si", "C", "Si", "C", "Si", "C", "Si", "C", "Si", "C", "Si", "C", "Si", "C", "Si", "C", "Si", "C", "Si", "C", "Si", "C", "Si", "C", "Si", "Si", "Si", "C", "C", "C", "Si", "C", "C", "C", "Si", "Si", "Si", "C", "Si", "Si", "C", "C", "Si", "C", "Si", "C", "Zr", "Zr", "Zr", "Zr", "Zr", "Zr", "Au", "Au", "Zr", "Zr", "Zr", "Zr", "Zr", "Zr", "Au", "Au", "Zr", "Zr", "Zr", "Zr", "Zr", "Zr"], "cartesian_positions_angstrom": [[0.241, 0.561, -15.446], [-0.417, 7.403, -14.31], [0.335, 3.156, -12.591], [1.484, 5.602, -13.305], [-1.807, 4.936, -12.6], [-5.019, 4.744, -12.308], [-3.423, 6.945, -11.166], [-0.313, 7.024, -11.781], [0.259, 4.587, -10.28], [-1.756, 5.454, -10.143], [-3.185, 4.292, -10.013], [-4.641, 5.481, -9.957], [-0.15, 0.421, -9.782], [-1.588, 6.488, -8.558], [-3.096, 3.172, -8.508], [-3.092, 7.66, -8.49], [-1.47, 2.164, -8.43], [1.518, 2.225, -8.444], [0.006, 3.274, -8.44], [-1.569, 5.43, -6.971], [-3.09, 4.323, -6.944], [-0.012, 4.358, -6.936], [-4.609, 5.437, -6.929], [1.536, 5.436, -6.889], [0.001, 0.006, -6.909], [-1.549, 6.518, -5.408], [-3.086, 3.254, -5.394], [-4.62, 6.53, -5.387], [-3.078, 7.613, -5.388], [-1.54, 2.179, -5.374], [-0.005, 3.27, -5.383], [-3.079, 4.354, -3.848], [-1.539, 5.442, -3.848], [-6.157, 4.354, -3.848], [-4.618, 5.442, -3.848], [0.0, 4.354, -3.848], [-1.539, 1.088, -3.848], [-1.539, 6.531, -2.309], [-3.079, 3.265, -2.309], [-4.618, 6.531, -2.309], [-3.079, 7.619, -2.309], [-1.539, 2.177, -2.309], [0.0, 3.265, -2.309], [-3.079, 4.354, -0.77], [-1.539, 5.442, -0.77], [-6.157, 4.354, -0.77], [-4.618, 5.442, -0.77], [0.0, 4.354, -0.77], [-1.539, 1.088, -0.77], [-1.539, 6.531, 0.77], [-3.079, 3.265, 0.77], [-4.618, 6.531, 0.77], [-3.079, 7.619, 0.77], [-1.539, 2.177, 0.77], [0.0, 3.265, 0.77], [-3.079, 4.354, 2.309], [-1.539, 5.442, 2.309], [-6.157, 4.354, 2.309], [-4.618, 5.442, 2.309], [0.0, 4.354, 2.309], [-1.539, 1.088, 2.309], [-1.539, 6.531, 3.848], [-3.079, 3.265, 3.848], [-4.618, 6.531, 3.848], [-3.079, 7.619, 3.848], [-1.539, 2.177, 3.848], [0.0, 3.265, 3.848], [-3.082, 4.356, 5.393], [-1.541, 5.442, 5.387], [-6.159, 4.359, 5.382], [-4.619, 5.446, 5.389], [-0.003, 4.351, 5.394], [-1.544, 1.09, 5.391], [1.537, 2.187, 6.925], [-1.544, 6.534, 6.92], [-1.549, 2.18, 6.933], [-3.08, 7.629, 6.918], [-0.009, 3.267, 6.938], [-3.084, 3.268, 6.944], [-0.012, 0.036, 8.437], [-4.608, 5.442, 8.464], [1.51, 5.437, 8.469], [-1.546, 5.441, 8.459], [-3.085, 4.348, 8.495], [-0.011, 4.332, 8.513], [-1.604, 6.587, 9.937], [-3.098, 7.685, 9.955], [-4.586, 6.552, 9.982], [-1.532, 2.156, 10.008], [-0.01, 3.218, 9.992], [-3.055, 3.298, 10.093], [-0.005, -0.012, 11.57], [-4.519, 5.56, 11.616], [-2.793, 4.57, 11.638], [-1.438, 1.184, 11.653], [0.083, 2.867, 12.236], [-0.383, 6.247, 12.216], [-3.191, 6.702, 13.57], [-4.653, 4.503, 13.714], [1.512, 5.087, 14.046], [-1.633, 4.06, 14.264], [-0.796, 6.681, 15.39], [0.638, 2.423, 15.384], [-3.113, 5.103, 16.466], [-3.181, 8.389, 16.409], [-0.087, 4.558, 17.367], [-1.64, 2.373, 17.351], [-4.741, 6.247, 18.336], [-1.558, 7.236, 18.361], [-2.379, 4.53, 19.391], [2.211, 4.592, 19.302], [-0.132, 2.998, 20.413], [-0.019, 6.107, 20.63], [-3.172, 6.751, 21.13], [-1.97, 4.028, 22.623], [0.835, 2.516, 23.46], [4.477, 4.627, 21.117]]}}], "notes_on_the_results": {"notes": ["in its cell the two crystals have mixed, so the interface isn't abrupt: the barrier there is that of the mixed layer found, and not of the contact's own crystal and face, and the interface energy includes the heat of that reaction, as far as this thin cell and short search let it go", "the search could add or remove atoms at the chemical potentials given, as if from a reservoir, and the interface energy includes what that gained; had the two crystals been their only source, with pure elements left over, the same cells would give 1.65 J/m², or less if those elements reacted in turn"]}, "run_times": ["structure search with the learned potential PET-MAD (117 atoms): 401 s on 16 vCPUs (Intel Xeon).", "r²SCAN relaxation in our DFT code (117 atoms): 282 s on 16 vCPUs (AMD EPYC).", "r²SCAN single point in our DFT code (117 atoms): 276 s on 16 vCPUs (AMD EPYC)."]}